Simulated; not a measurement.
{"formula": "PbTe", "space_group": "Fm-3m", "property": "point defect", "of": {"defect": "Pb on Te's site"}, "method": {"name": "HSE06 supercell at one k-point, with the atoms held where r²SCAN+rVV10 left them after a search in PBEsol, and corrected for its size", "program": "VASP 6.6.1, with our DFT code for the band gap and the permittivities, our DFT code for the step to the valence-band top, and pydefect 0.10.1 for the correction", "known_error": "This sort of defect wasn't checked systematically, but donors' levels deeper than 0.1 eV were 0.3 eV from measured ones on average, and anion vacancies' 0.5 eV. Any check of this hybrid's levels against measurement, here or in the notes, used r²SCAN's step from the supercell's highest filled level to the valence-band top. None was repeated with the hybrid's own step, which is used here. That step is calculated in our DFT code, and is taken to be the same in VASP."}, "notes": ["Charges from +4 to −2 were calculated, in a supercell of 54 atoms whose images lie 13.8 Å apart. There, at one mean-value k-point, away from Γ, VASP relaxed 28 defect structures with PBEsol, and then, with r²SCAN+rVV10, the best at each charge that the defect held. A relaxation stops, often at its first step in the second functional, once it is predicted to gain under 4 meV more in the first or 8 meV in the second, and that gain is counted. One that runs out of steps may have up to 50 meV left. The size correction (after Kumagai and Oba) uses a static permittivity of over 200.", "The remaining notes are on the crystal's structure and ground state.", "The ground state's two gaps alone don't show whether spin–orbit coupling has inverted the bands.", "Without spin–orbit coupling, the gap in r²SCAN+rVV10 of a compound of Pb, Bi or Po can be far wider than the real one, as it is in PbTe and Bi₂Te₃.", "With spin–orbit coupling a gap in r²SCAN+rVV10 is usually too narrow, unless the bands are inverted, so it needn't be nearer the real one than the gap without."], "caution": "Some of these results are doubtful; see the notes after them.", "values": {"host_band_gap_eV": 1.15, "stable_charges": null, "transition_levels": [{"charges": "+4/-1", "above_valence_band_eV": null, "below_conduction_band_eV": null}, {"charges": "-1/-2", "above_valence_band_eV": 0.52, "below_conduction_band_eV": 0.63}]}, "structure": {"cell": {"a": 6.491}, "sites": [["Pb", "4a", 0, 0, 0], ["Te", "4b", 0.5, 0.5, 0.5]], "relaxed_in": "r²SCAN+rVV10", "starting_structure": "a calculated one from the Materials Project"}, "ground_state": {"method": "r²SCAN+rVV10", "program": "our DFT code", "energy_above_hull_meV_per_atom": 0, "magnetic_order": "none"}, "notes_on_the_results": {"notes": ["VASP then ran HSE06 on seven of the defect's structures and on the perfect cell, with the atoms held. Those are the states that were stable in r²SCAN or might become so, and the hybrid hasn't tested any other charge. The valence-band top is the perfect cell's highest level, moved by HSE06's own step from its k-point to the true top, and the gap of 1.1 eV is HSE06's by our DFT code. These values leave out spin–orbit coupling, which narrows the ground state's gap by 0.93 eV. The step from the perfect cell's highest filled level to the valence-band top is 0.33 eV, by two HSE06 runs in our DFT code on r²SCAN+rVV10's structures: the perfect supercell at its one k-point, and the crystal's own cell on a k-mesh. Having only one k-point shifts that level, usually downwards through the exact exchange, and counting the step from it cancels that error.", "The study in r²SCAN has these doubts. The closed shell at a charge of +2 came out unstable beside a stable open one, from whose structure it wasn't started. So a lower form or spin of it may have been missed, and its energy and levels aren't settled. That charge may be the lowest in mid-gap, so the energy there isn't settled. The hybrid ran only on its structures, so a level beside a charge of +2 isn't settled here either.", "As the Fermi level rises through the gap, the defect's charge seems to go from +4 to −1, then −2. (+4/−1) isn't settled, and came out 0.48 eV above the valence-band top and 0.67 eV below the conduction-band bottom. It takes more than one electron at once (negative U), and there the charge +3 lies 0.23 eV higher, +2 lies 0.18 eV higher, +1 lies 0.01 eV higher and 0 lies 0.01 eV higher. (−1/−2) lies 0.52 eV above the valence-band top and 0.63 eV below the conduction-band bottom.", "Counting from the valence-band top, the study from r²SCAN+rVV10's energies, in the same gap, has (+4/+1) at 0.38 eV; (+1/0) at 0.47 eV; (0/−1) at 0.47 eV; (−1/−2) at 0.49 eV. Not all of that study's levels are settled.", "At a charge of −2, it has 6 Pb at 3.10 Å, where Te had 6 Pb at 3.25 Å. At a charge of −1, with one unpaired electron and 30% of the atoms' spin on one Pb, it has 6 Pb at 3.06 to 3.23 Å, where Te had 6 Pb at 3.25 Å. At a charge of +4, it has 3 Te at 3.06 to 3.12 Å and 3 Pb at 3.19 to 3.26 Å, where Te had 6 Pb at 3.25 Å (of which 3 Pb are now 4.81 to 4.88 Å away), and lies 2.0 Å off the site.", "No charge more positive than +4 was calculated, though it may reach one, so a level may be missing. At a charge of +4 it has moved so far that it is really an interstitial beside a vacancy. Only the nearest neighbours are listed, so longer bonds may be left out.", "The remaining notes are on the crystal's structure and ground state.", "The crystal's relaxation moved far from the starting structure.", "The crystal's relaxation began in space group Pnma with 8 atoms in the primitive cell, and ended within 0.03 Å of the higher symmetry of space group Fm-3m."]}, "run_times": {"this_property": ["Our DFT code, r²SCAN single point, 2 runs (2 atoms): 3 s (8×8×8 k-mesh) and 6 s (5×5×5 k-mesh) on 4 vCPUs (Intel Xeon).", "Our DFT code, r²SCAN single point with band energies, 3 runs (2 atoms): from 3 s (5×5×5 k-mesh, bands at 47 k-points) to 6 s (5×5×5 k-mesh, bands at 13 k-points) on 4 vCPUs, summing to 13 s.", "Our DFT code, HSE06 single point with band energies (2 atoms, 6×6×6 k-mesh, bands at 1 k-point): 8 s on 16 vCPUs (AMD EPYC).", "Our DFT code, r²SCAN DFPT Γ-point phonons, permittivity and Born charges with their ground state (2 atoms, 7×7×7 k-mesh, 11×11×11 k-mesh for the density and further k-points of its own for the field's response): 46 s on 4 vCPUs (AMD EPYC).", "Our DFT code, r²SCAN DFPT Γ-point phonons with their ground state (2 atoms, 11×11×11 k-mesh): 12 s on 4 vCPUs (AMD EPYC).", "pydefect, finite-size charge corrections, 37 runs: 2 to 4 s each on 4 vCPUs (AMD EPYC), summing to 96 s.", "Our DFT code, HSE06 single point of the perfect supercell for the step to the valence-band top (54 atoms, 1 k-point): 17 s on 16 vCPUs (Intel Xeon).", "Our DFT code, HSE06 single point with band edges for the step to the valence-band top (2 atoms, 392 k-points): 5 s on 16 vCPUs (Intel Xeon).", "Its runs, timed or not, include those on the perfect crystal, and the semilocal search for the defect's structures."]}}